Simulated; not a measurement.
{"formula": "Y2NiPdAl4", "space_group": "Amm2", "property": "relaxed structure and formation energy", "method": {"name": "r²SCAN", "program": "dft", "known_error": "On alloys and other crystals with few anions or none in our tests, it missed measured formation enthalpies by 0.05 eV per atom and volumes by 1.5% on average. Its competing phases and elements may have used any of our builds. Put on one zero, their energies agreed within 0.13 meV per atom in nine of ten, but about one magnetic run in fifty ended in another state."}, "notes": ["A learned potential took the relaxation's first steps, and DFT finished it. No distortion of lower symmetry was looked for, except any that an order of spins or orbitals brings, so the crystal may be unstable against one.", "The hull is built from a list of measured and predicted phases of these elements, in the same method. Most of those were relaxed by a learned potential and then loosely by DFT, which in a few left the potential's cell as it was.", "In our tests the cohesive energies of 22 transition metals missed by 0.4 eV per atom on average, and a compound carries its elements' errors in proportion.", "The states at the Fermi level are averaged over about 0.1 eV.", "A label such as Y1 counts that element's sites, in the structure's order.", "Our list of phases has no other structure of this formula, so none was compared."], "structure": {"cell": {"a": 6.92, "b": 4.129, "c": 10.339}, "sites": [["Y", "2a", 0, 0, 0], ["Y", "2b", 0.5, 0, 0.1246], ["Ni", "2a", 0, 0, 0.2745], ["Pd", "2b", 0.5, 0, 0.8467], ["Al", "4c", 0.1883, 0, 0.7168], ["Al", "4c", 0.2956, 0, 0.4038]], "relaxed_in": "r²SCAN", "before_relaxation": {"source": "a calculated one from the Open Quantum Materials Database", "space_group": "Amm2", "cell": {"a": 6.939, "b": 4.156, "c": 10.262}, "sites": [["Y", "2a", 0, 0, 0], ["Y", "2b", 0.5, 0, 0.1292], ["Ni", "2a", 0, 0, 0.277], ["Pd", "2b", 0.5, 0, 0.8495], ["Al", "4c", 0.189, 0, 0.7142], ["Al", "4c", 0.2957, 0, 0.4115]]}}, "values": {"formation_energy_eV_per_atom": -0.75, "energy_above_hull_meV_per_atom": 9, "cohesive_energy_eV_per_atom": 4.67, "band_gap_eV": 0.0, "states_at_fermi_level_per_eV_per_atom": 0.38, "unenhanced_sommerfeld_coefficient_mJ_per_K2_per_mol_of_atoms": 0.9, "density_g_per_cm3": 5.07, "volume_Å3_per_atom": 18.46, "magnetic_order": "none", "dimensions_of_bonding": 3, "is_polar": true, "nearest_neighbours_Å": {"Ni–Al": 2.44, "Pd–Al": 2.54, "Y–Ni": 2.84, "Y–Pd": 2.87}, "neighbours": {"Y1": "3 Ni (1 at 2.84 and 2 at 3.11 Å), 10 Al (4 at 3.07, 2 at 3.20 and 4 at 3.31 Å) and 2 Y at 3.69 Å", "Y2": "3 Pd (1 at 2.87 and 2 at 3.09 Å), 10 Al (4 at 3.13, 2 at 3.21 and 4 at 3.39 Å) and 2 Y at 3.69 Å", "Ni": "6 Al (2 at 2.44 and 4 at 2.51 Å) and 3 Y (1 at 2.84 and 2 at 3.11 Å)", "Pd": "6 Al (2 at 2.54 and 4 at 2.57 Å) and 3 Y (1 at 2.87 and 2 at 3.09 Å)", "Al1": "2 Ni at 2.51 Å, 1 Pd at 2.54 Å, 3 Al (1 at 2.61 and 2 at 2.92 Å) and 5 Y (2 at 3.13, 1 at 3.20 and 2 at 3.31 Å)", "Al2": "1 Ni at 2.44 Å, 2 Pd at 2.57 Å, 3 Al (1 at 2.83 and 2 at 2.92 Å) and 5 Y (2 at 3.07, 1 at 3.21 and 2 at 3.39 Å) [1 more Al at 3.32 Å]"}, "lowest_mixture_of_other_formulas": [{"formula": "YNiAl2", "space_group": "Cmcm", "share_of_atoms": 0.5, "formation_energy_eV_per_atom": -0.681, "structure_is_from": "the Materials Project"}, {"formula": "YPdAl2", "space_group": "Cmcm", "share_of_atoms": 0.5, "formation_energy_eV_per_atom": -0.837, "structure_is_by_analogy": true}], "energy_above_that_mixture_meV_per_atom": 9}, "notes_on_the_results": {"notes": ["The formation energy is relative to hcp Y (ferromagnetic in r²SCAN, unlike the real metal; the moments lower that metal by about 40 meV per Y atom), ferromagnetic fcc Ni, fcc Pd (ferromagnetic in r²SCAN, unlike the real metal; the moments lower that metal by about 10 meV per Pd atom) and fcc Al.", "No lower state came from starting with parallel or opposed spins."]}, "run_times": {"relaxation_and_ground_state": ["The learned potential PET-OMat, first guess at the structure, which DFT may not use (8 atoms): 8 s on 4 vCPUs (AMD EPYC).", "r²SCAN single point, 9 runs (8 atoms): from 9 s (240 k-points, light settings) to 21 s (240 k-points, spin-polarised, light settings) on 4 vCPUs (AMD EPYC), summing to 2.2 min.", "r²SCAN single point, 4 runs (16 atoms, spin-polarised, light settings): from 14 s (120 k-points) to 29 s (150 k-points) on 16 vCPUs (AMD EPYC), summing to 76 s.", "r²SCAN relaxation (8 atoms, 300 k-points, 6 steps): 10 s on 16 vCPUs (AMD EPYC).", "r²SCAN single point with band energies (8 atoms, 288 k-points, bands at 261 k-points): 11 s on 16 vCPUs (AMD EPYC).", "Together these used 35 vCPU-minutes."]}}